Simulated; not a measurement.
{"formula": "Ba2ZnMoO6", "space_group": "Fm-3m", "property": "Seebeck coefficient against doping and temperature", "of": {"carriers": "holes"}, "method": {"name": "Boltzmann equation at a constant relaxation time, on r²SCAN's bands with spin–orbit coupling", "program": "The DFT code and BoltzTraP2 26.3.1"}, "notes": ["BoltzTraP2 interpolated the bands from 145 k-points that symmetry leaves distinct, and misses further points near the edges by about 2 meV.", "Each mass is that of one parabolic band with as many holes and the same conductivity or Seebeck coefficient.", "While one sign of carrier conducts, the coefficient depends on how the relaxation time changes with energy, and not on its length. The second set of values has scattering in proportion to the density of states, which in doped crystals missed measurements by more, nearly always falling short, and sometimes had the wrong sign.", "Doping only moves the Fermi level in the static crystal's bands, which is crude at 10²¹ per cm³. Phonon drag and polarons are left out, and whether the crystal can be so doped or so heated isn't calculated.", "The remaining notes are on the crystal's structure and ground state.", "The gap in r²SCAN is typically 20 to 30% too narrow, by our tests."], "caution": "Some of these results are doubtful; see the notes after them.", "values": {"net_doping_per_cm3": [1e+18, 1e+19, 1e+20, 1e+21], "seebeck_coefficient_microvolt_per_K": {"300 K": [749, 550, 352, 158], "600 K": [816, 618, 420, 224], "900 K": [856, 658, 459, 262]}, "seebeck_coefficient_with_scattering_by_density_of_states_microvolt_per_K": {"300 K": [711, 513, 317, 128], "600 K": [778, 580, 382, 185], "900 K": [821, 622, 424, 228]}, "conductivity_over_relaxation_time_1e18_per_ohm_m_s": {"300 K": [0.027, 0.27, 2.7, 26], "600 K": [0.021, 0.21, 2.1, 20], "900 K": [0.017, 0.17, 1.7, 16]}, "fermi_level_below_the_valence_band_top_eV": {"300 K": [-0.16, -0.1, -0.04, 0.03], "600 K": [-0.38, -0.26, -0.14, -0.01], "900 K": [-0.62, -0.44, -0.26, -0.07]}, "conductivity_mass_in_electron_masses": {"300 K": [1.1, 1.1, 1.1, 1.1], "600 K": [1.3, 1.3, 1.3, 1.4], "900 K": [1.6, 1.6, 1.6, 1.7]}, "seebeck_mass_in_electron_masses": {"300 K": [7.2, 7.2, 7.2, 6.6], "600 K": [6.1, 6.1, 6.1, 5.9], "900 K": [5.5, 5.5, 5.5, 5.4]}, "highest_power_factor_over_relaxation_time_1e10_W_per_m_K2_s": {"300 K": 64, "600 K": 100, "900 K": 110}, "doping_at_that_power_factor_per_cm3": {"300 K": 8e+20, "600 K": 1e+21, "900 K": 1e+21}, "seebeck_coefficient_at_that_power_factor_microvolt_per_K": {"300 K": 173, "600 K": 224, "900 K": 262}, "gap_of_these_bands_eV": 2.56}, "structure": {"cell": {"a": 8.111}, "sites": [["Ba", "8c", 0.25, 0.25, 0.25], ["Zn", "4a", 0, 0, 0], ["Mo", "4b", 0.5, 0.5, 0.5], ["O", "24e", 0.2626, 0, 0]], "relaxed_in": "r²SCAN", "starting_structure": "a calculated one from the Materials Cloud three-dimensional crystals database, as copied in the data set Massive Atomic Diversity"}, "ground_state": {"method": "r²SCAN", "program": "dft", "energy_above_hull_meV_per_atom": 0, "magnetic_order": "none"}, "notes_on_the_results": {"notes": ["The bands have a gap of 2.56 eV, against a gap of 2.58 eV without spin–orbit coupling.", "Within 0.3 eV of their top, the valence bands have maxima at L (4 valleys), at L (4 valleys, 0.06 eV lower), at Γ (one valley, shared by 2 bands, 0.09 eV lower) and at Γ (one valley, 0.11 eV lower). Valleys with a barrier of under 15 meV between them count as one.", "The highest power factor is sought among the dopings of 10¹⁷ to 10²¹ per cm³ that give the coefficient the carriers' own sign, and leave the Fermi level within 0.5 eV of the gap. At 600 and 900 K it is still rising at one of those limits."], "on_the_method": {"known_error": "In our only tests with gaps over 1 eV in r²SCAN, on three oxides and TiCoSb, whose gaps reach 2.2 eV, it fell short of all 14 measured coefficients, typically by a third."}}, "run_times": {"this_property": ["r²SCAN+SOC single point with band energies (10 atoms, 4×4×4 k-mesh, bands at 20 k-points): 16 s on 4 vCPUs (AMD EPYC).", "r²SCAN+SOC single point with band energies, 2 runs (10 atoms, 4×4×4 k-mesh): 11 s (bands at 59 k-points) and 14 s (bands at 106 k-points) on 16 vCPUs (AMD EPYC).", "BoltzTraP2, band interpolation and Boltzmann transport (10 atoms, 11 bands, 145 irreducible k-points): 7 s on 4 vCPUs (Intel Xeon).", "BoltzTraP2, band interpolation and search for valleys (10 atoms, 11 bands, 145 irreducible k-points): 3 s on 4 vCPUs (Intel Xeon).", "Together these used 8.4 vCPU-minutes."]}}